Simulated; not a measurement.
{"series": "BH3* → BH2* + H* on Rh(111)", "what_changes": "the layer that covers the face", "about": "These values are gathered from the members' own records, and the series may have further members that aren't given here. A pair of members is compared in the methods that have both. The methods disagree on it if two put it in opposite orders, each by more than any stated margin, and it's otherwise too close to tell if one is within that margin. Signs are counted likewise. A percentage is null where the mean size is within the margin. Agreement between methods doesn't show that they're right.", "quantities": [{"quantity": "the top above the free molecule, in eV", "methods_and_checks": ["Plane-wave PAW DFT. rev-vdW-DF2 made the structures and vibrations, from starts that learned potentials proposed, and r²SCAN+rVV10, optB88-vdW and RPBE are single points on those structures. optB88-vdW is close kin to rev-vdW-DF2, so their agreement shows little. RPBE has no dispersion, so it binds large fragments too weakly, to the slab and to each other. A star marks what is adsorbed. Energies are electronic, with no zero-point energy unless they say so. PET-MAD ran with D3 dispersion. A covered cell keeps its whole layer, and no barrier to getting through that is counted. Against 15 barriers of small molecules on Ru, Rh, Ir and NiAl, derived from measurements (three are those of functionals that match molecular beams, one of them RPBE), the mean absolute error was 0.41 eV (46% of the mean size) in rev-vdW-DF2, 0.50 (55%) in r²SCAN+rVV10, 0.35 (39%) in optB88-vdW and 0.16 (18%) in RPBE. On average rev-vdW-DF2 put the 7 from the gas 0.56 eV (77%) too low, the 5 splittings on the surface 0.29 eV (31%) too low and the 3 recombinations 0.28 eV (22%) too high. In rev-vdW-DF2, 29 differences between them of over 0.2 eV (0.87 on average) were 58% off, and 86% had the right sign. So rev-vdW-DF2 missed our pass mark (0.2 eV and 25%, with differences under 50% off and 85% right in sign). RPBE met it. Trends between faces are barely tested. No measured case had a halogen, a precursor or a large ligand, or was on Mo or a silicide. That check is of clean faces. Among spectators only two values were checked, water's binding among O on Ru and CO's barrier to burning among O on Rh (with 0.44 of a layer, against the measured 0.5), and the mean absolute error was 0.18 eV (20% of the mean size) in rev-vdW-DF2, 0.33 (37%) in r²SCAN+rVV10, 0.18 (21%) in optB88-vdW and 0.27 (30%) in RPBE. These are too few for a pass."], "members": [{"member": "none", "rev-vdW-DF2": -2.59, "r²SCAN+rVV10": -2.93, "optB88-vdW": -2.37, "RPBE": -2.0}, {"member": "acac*, 2 in the cell, or 1.3 a nm² (acac is acetylacetonate, C5H7O2)", "note": "Its own record lists doubts.", "rev-vdW-DF2": -2.58, "r²SCAN+rVV10": -2.91, "optB88-vdW": -2.38, "RPBE": -1.94}, {"member": "hfac*, 2 in the cell, or 1.3 a nm² (hfac is hexafluoroacetylacetonate, C5HO2F6)", "note": "Its own record lists doubts.", "rev-vdW-DF2": -2.59, "r²SCAN+rVV10": -2.91, "optB88-vdW": -2.39, "RPBE": -1.93}, {"member": "acac*, 3 in the cell, or 1.9 a nm² (acac is acetylacetonate, C5H7O2)", "note": "Its own record lists doubts.", "rev-vdW-DF2": -2.46, "r²SCAN+rVV10": -2.79, "optB88-vdW": -2.26, "RPBE": -1.67}, {"member": "Me-amd*, 4 in the cell, or 2.5 a nm² (Me-amd is N,N'-dimethylacetamidinate, C4H9N2)", "note": "Its own record lists doubts.", "rev-vdW-DF2": -2.56, "r²SCAN+rVV10": -2.87, "optB88-vdW": -2.35, "RPBE": -1.71}, {"member": "Cl*, 4 in the cell, or 4.0 a nm²", "note": "Its own record lists doubts.", "rev-vdW-DF2": -2.25, "r²SCAN+rVV10": -2.54, "optB88-vdW": -2.04, "RPBE": -1.55}, {"member": "Cl*, 7 in the cell, or 7.0 a nm²", "note": "Its own record lists doubts.", "rev-vdW-DF2": -1.43, "r²SCAN+rVV10": -1.58, "optB88-vdW": -1.26, "RPBE": -0.69}, {"member": "F*, 12 in the cell, or 11.9 a nm²", "note": "Its own record lists doubts.", "rev-vdW-DF2": -0.75, "r²SCAN+rVV10": -1.02, "optB88-vdW": -0.52, "RPBE": 0.26}, {"member": "B*, 24 in the cell, or 23.8 a nm²", "note": "Its own record lists doubts. ", "r²SCAN+rVV10": -2.06, "optB88-vdW": -1.59, "RPBE": -1.25}]}]}